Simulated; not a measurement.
{"material": "amorphous SiO₂/largely crystalline HfO₂ with an oxide layer of 75% Nd and 25% Sm", "family": "dipole layers between amorphous silica and largely crystalline hafnia", "design": {"dopant": "Sm", "codopant": "Nd", "share": 75}, "added_cations_1e14_per_cm2": {"Nd": 5.44, "Sm": 1.81}, "method": "Learned potentials made this structure. NEP89 quenched the two films, and PET-MAD relaxed them, and then, with every mass set to 25 u, melted the middle of the stack at 5000 K, held it at 3200 K for 4.5 ps, cooled it to 1400 K in 9 ps and then to 100 K, and relaxed it. r²SCAN in our DFT code at 500 eV (PAW, Γ point, dipole correction) then relaxed it for up to 12 steps, towards 0.12 eV/Å. Atoms tagged 0 stayed where the potentials put them, and those tagged 2 moved as one body. The undoped stacks' and crystalline oxides' values were calculated beforehand in our DFT code, with the same PAW files. A threshold shift is the vacuum step of a blank, which is the same stack with a layer of HfO₂, less this stack's. The learned potential is poor for open 4f shells, so it melted La in place of Nd, and only the DFT relaxation tells the two apart. There Nd is trivalent, with its 4f electrons held in the core, so their levels are left out of the gap. The learned potential is poor for open 4f shells, so it melted Y in place of Sm, and only the DFT relaxation tells the two apart. There Sm is trivalent, with its 4f electrons held in the core, so their levels are left out of the gap.", "check_against_measurements": "This method missed its check: for six elements, differences between mean shifts were 0.32 V off, where 0.25 was allowed and predicting no change gives 0.44. That supports a large change's direction, and not its size. The other quantities are unchecked. No measured shift was compared for Nd. No measured shift was compared for Sm.", "limits": "There is no silicon channel, gate metal or fixed charge, and the layer was put at the interface by hand. The potentials have no explicit long-range electrostatics. PET-MAD's energies favour large dipoles more than r²SCAN's do, so it probably exaggerates differences between layers. The slab's free faces can set its gap. The melt's height is fixed by an assumed volume for each oxide, which the added thickness mostly repeats.", "note": "This is one small glass. Its step scatters from glass to glass by 0.6 to 1.2 V, depending on the layer, so only the mean of many is a prediction. A state's shares are as our DFT code divides it among the atoms, and another division would give other shares.", "caution": "Some of these results are doubtful; see the notes after them.", "zero_of_the_shifts": "The blank only adds HfO₂ to HfO₂, which should shift nothing, yet its vacuum step lies 0.26 ± 0.05 V from that of the stack with no layer, for an unknown cause. So the zero of these shifts is unsure by about that much, and those from the blank were mostly more negative than the measured ones.", "threshold_shift_of_all_cells_V": {"mean": -0.48, "standard_error": 0.07, "cells": 128, "mean_from_the_stack_with_no_layer": -0.215}, "r2SCAN": {"vacuum_step_hafnia_less_silica_eV": -1.452, "slab_gap_eV": 4.437, "highest_filled_state_shares": {"O": 0.95, "Si": 0.01, "Hf": 0.02, "Nd": 0.02, "Sm": 0.01}, "lowest_empty_state_shares": {"O": 0.55, "Si": 0.03, "Hf": 0.12, "Nd": 0.28, "Sm": 0.02}, "threshold_shift_V": -0.048, "largest_force_left_eV_per_angstrom": 0.714, "dopants": {"Nd": {"effective_coordination_number": 5.64, "oxygen_bond_angstrom": 2.416, "share_of_its_oxygens_on_Si": 0.25, "share_of_its_oxygens_on_Hf": 0.71}, "Sm": {"effective_coordination_number": 4.77, "oxygen_bond_angstrom": 2.283, "share_of_its_oxygens_on_Si": 0.73, "share_of_its_oxygens_on_Hf": 0.18}}, "Si_O_Si_bridges": 43, "oxygens_on_one_Si": 10, "O_O_bonds": 0}, "structure_from_the_learned_potentials": {"cell_angstrom": [10.5, 10.5, 29.0], "elements": "O Si O O O O Si O O O Si O O O Si O O Si O Si O Si O O O Si O Si Si O Si Si O O O O Si O O O O O Si O O O O O Si Si Si Si O O O O O O O O Si O O Si Si Si O O Si O Si O O Hf O Hf Hf Hf Hf O Hf O Hf Hf O O Hf O Hf O Hf O Hf O O Hf O O O Hf O Hf O O O O O O O O O O Hf O O O O O O O O O O O Hf Hf Hf O Hf O O Hf O O O O Hf O Hf O Hf O O O Nd Nd O O Nd O Sm O O O O O Nd O O Nd Nd Sm O O", "tags": "01010000100110100100010101110100001000111101111011010101101111101001001111221122122112121211222211111221222112212122211112221221111212111222212111111111111111111111", "positions_angstrom": [[2.121, 7.28, 5.006], [6.773, 8.68, 9.67], [10.264, 1.556, 7.741], [5.925, 7.29, 18.016], [2.691, 8.242, 7.495], [8.355, 8.876, 6.56], [4.831, 10.38, 5.889], [0.05, 10.174, 5.78], [7.537, 0.89, 16.487], [6.27, 8.581, 8.128], [0.687, 0.964, 6.517], [2.972, 9.079, 11.291], [1.32, 2.519, 9.795], [10.127, 7.461, 5.377], [1.723, 8.044, 11.166], [0.096, 8.623, 7.792], [5.405, 4.219, 6.155], [6.176, 5.758, 9.712], [1.073, 3.748, 7.345], [0.381, 2.865, 8.5], [3.674, 9.359, 5.311], [8.95, 4.662, 10.148], [3.021, 3.514, 5.482], [8.354, 8.586, 9.727], [0.8, 4.905, 5.022], [6.161, 5.269, 12.547], [7.136, 1.437, 12.239], [6.189, 0.087, 12.253], [0.868, 6.426, 5.589], [5.703, 4.92, 11.02], [1.425, 3.586, 5.77], [3.498, 0.993, 8.112], [4.831, 1.484, 5.415], [4.603, 10.494, 7.482], [8.994, 2.764, 13.668], [6.742, 6.724, 6.398], [9.913, 8.779, 6.33], [4.023, 2.496, 7.714], [3.461, 0.648, 9.673], [4.866, 5.808, 13.332], [8.761, 9.632, 12.544], [7.686, 5.324, 9.365], [6.857, 8.356, 6.642], [6.306, 9.784, 10.804], [1.682, 6.866, 12.319], [9.673, 3.746, 9.056], [6.151, 7.28, 10.292], [1.055, 6.288, 7.208], [0.786, 6.471, 13.636], [7.777, 2.87, 12.537], [1.317, 7.613, 8.098], [10.247, 10.21, 12.302], [0.813, 2.128, 5.367], [0.382, 8.924, 11.449], [2.126, 0.716, 7.26], [0.368, 0.083, 13.739], [10.23, 1.003, 11.297], [6.137, 9.443, 5.646], [8.382, 3.597, 11.257], [1.58, 7.405, 9.692], [3.373, 0.168, 11.203], [0.758, 3.227, 15.102], [2.895, 4.391, 18.026], [5.452, 5.758, 6.769], [10.47, 3.512, 13.739], [3.242, 7.932, 5.977], [4.287, 6.706, 6.162], [2.234, 1.112, 11.879], [4.372, 2.923, 6.171], [5.309, 5.519, 8.375], [1.004, 1.998, 11.295], [9.8, 5.817, 10.826], [3.101, 9.418, 15.295], [7.738, 5.944, 17.85], [2.501, 3.361, 21.973], [4.252, 4.775, 22.459], [4.192, 6.027, 18.309], [9.57, 3.429, 19.818], [4.251, 10.023, 22.472], [6.006, 5.887, 22.179], [5.995, 8.425, 19.772], [9.5, 3.358, 21.977], [0.751, 4.773, 22.459], [2.332, 8.269, 19.817], [0.822, 3.174, 12.393], [2.501, 0.635, 22.177], [9.518, 8.467, 19.885], [4.25, 8.649, 23.944], [0.602, 0.693, 18.58], [7.747, 3.4, 23.932], [4.023, 0.534, 18.75], [4.192, 7.316, 19.899], [9.502, 2.107, 23.561], [2.501, 8.609, 21.989], [4.248, 3.403, 23.93], [0.752, 10.021, 22.472], [9.487, 9.665, 18.193], [5.902, 4.678, 18.205], [9.318, 1.475, 19.388], [3.734, 5.316, 14.826], [7.674, 9.78, 20.283], [7.753, 4.773, 22.462], [0.751, 6.207, 23.99], [7.771, 4.366, 20.388], [4.252, 0.964, 23.989], [5.998, 3.363, 21.975], [5.999, 8.611, 21.989], [0.578, 7.3, 19.78], [0.676, 2.845, 18.407], [0.752, 0.963, 23.991], [0.754, 3.402, 23.93], [7.922, 7.259, 19.525], [2.502, 7.354, 23.568], [6.812, 2.195, 18.676], [7.757, 6.207, 23.993], [9.501, 0.63, 22.181], [6.004, 0.636, 22.179], [0.794, 4.393, 20.36], [4.43, 2.24, 19.717], [5.907, 9.904, 18.318], [0.694, 9.843, 20.308], [9.503, 5.885, 22.175], [9.5, 8.607, 21.988], [4.251, 6.208, 23.988], [5.944, 3.55, 19.888], [7.75, 10.021, 22.475], [6.002, 2.111, 23.56], [9.059, 4.447, 18.198], [2.536, 3.358, 19.738], [7.512, 8.297, 15.538], [9.432, 6.564, 16.812], [2.502, 2.112, 23.558], [4.299, 1.079, 16.813], [2.5, 5.888, 22.174], [2.447, 9.64, 18.317], [4.323, 9.782, 20.348], [7.757, 0.448, 18.467], [7.752, 0.962, 23.994], [9.503, 7.354, 23.568], [0.752, 8.649, 23.944], [6.003, 7.356, 23.57], [2.271, 1.368, 19.466], [7.747, 8.647, 23.946], [10.241, 5.163, 13.647], [2.486, 1.236, 15.154], [0.671, 4.81, 17.141], [7.258, 5.082, 16.025], [6.336, 9.958, 13.733], [1.422, 8.516, 16.375], [2.421, 7.055, 17.985], [8.362, 6.475, 14.818], [4.2, 4.69, 20.29], [4.617, 0.554, 12.137], [1.832, 6.11, 14.843], [10.261, 7.631, 14.065], [4.377, 6.435, 16.219], [5.356, 8.928, 15.979], [6.64, 3.832, 13.222], [4.05, 3.458, 15.236], [6.108, 2.939, 16.407], [8.626, 10.186, 14.85], [8.829, 7.608, 11.484], [0.882, 0.417, 16.601], [7.4, 6.311, 12.736]]}, "structure_after_r2SCAN": {"cell_angstrom": [10.5, 10.5, 29.0], "elements": "O Si O O O O Si O O O Si O O O Si O O Si O Si O Si O O O Si O Si Si O Si Si O O O O Si O O O O O Si O O O O O Si Si Si Si O O O O O O O O Si O O Si Si Si O O Si O Si O O Hf O Hf Hf Hf Hf O Hf O Hf Hf O O Hf O Hf O Hf O Hf O O Hf O O O Hf O Hf O O O O O O O O O O Hf O O O O O O O O O O O Hf Hf Hf O Hf O O Hf O O O O Hf O Hf O Hf O O O Nd Nd O O Nd O Sm O O O O O Nd O O Nd Nd Sm O O", "tags": "01010000100110100100010101110100001000111101111011010101101111101001001111221122122112121211222211111221222112212122211112221221111212111222212111111111111111111111", "positions_angstrom": [[2.121, 7.28, 5.006], [6.76, 8.579, 9.647], [10.264, 1.556, 7.741], [5.598, 6.086, 17.979], [2.691, 8.242, 7.495], [8.355, 8.876, 6.56], [4.831, 10.38, 5.889], [0.05, 10.174, 5.78], [7.286, 0.1, 16.206], [6.27, 8.581, 8.128], [0.687, 0.964, 6.517], [2.825, 8.983, 11.292], [1.306, 2.42, 9.771], [10.127, 7.461, 5.377], [1.555, 7.951, 11.157], [0.096, 8.623, 7.792], [5.405, 4.219, 6.155], [6.143, 5.64, 9.735], [1.073, 3.748, 7.345], [0.381, 2.865, 8.5], [3.674, 9.359, 5.311], [8.921, 4.614, 10.224], [3.021, 3.514, 5.482], [8.327, 8.504, 9.83], [0.8, 4.905, 5.022], [5.846, 4.891, 12.532], [7.098, 1.258, 11.979], [6.085, -0.006, 12.097], [0.868, 6.426, 5.589], [5.552, 4.734, 10.934], [1.425, 3.586, 5.77], [3.498, 0.993, 8.112], [4.831, 1.484, 5.415], [4.603, 10.494, 7.482], [8.905, 2.494, 13.603], [6.742, 6.724, 6.398], [9.913, 8.779, 6.33], [4.023, 2.496, 7.714], [3.389, 0.564, 9.644], [4.43, 5.114, 13.248], [8.708, 9.567, 12.716], [7.65, 5.206, 9.396], [6.857, 8.356, 6.642], [6.164, 9.675, 10.686], [1.468, 6.735, 12.262], [9.759, 3.812, 9.121], [6.18, 7.168, 10.317], [1.055, 6.288, 7.208], [0.552, 6.18, 13.499], [7.717, 2.652, 12.447], [1.317, 7.613, 8.098], [10.152, 10.121, 12.271], [0.813, 2.128, 5.367], [0.218, 8.819, 11.43], [2.126, 0.716, 7.26], [0.406, -0.044, 13.649], [10.136, 0.905, 11.253], [6.137, 9.443, 5.646], [8.355, 3.465, 11.236], [1.522, 7.334, 9.672], [3.268, 0.056, 11.161], [0.722, 2.996, 15.01], [2.482, 3.374, 17.802], [5.452, 5.758, 6.769], [10.354, 3.27, 13.685], [3.242, 7.932, 5.977], [4.287, 6.706, 6.162], [2.146, 1.003, 11.854], [4.372, 2.923, 6.171], [5.309, 5.519, 8.375], [0.932, 1.88, 11.245], [9.635, 5.796, 11.022], [3.065, 8.932, 14.894], [7.321, 4.856, 17.962], [2.104, 2.414, 21.65], [3.855, 3.828, 22.136], [3.809, 5.0, 18.112], [9.194, 2.414, 19.504], [3.854, 9.075, 22.149], [5.609, 4.94, 21.855], [5.602, 7.43, 19.506], [9.103, 2.41, 21.654], [0.354, 3.826, 22.136], [1.948, 7.313, 19.51], [0.739, 3.068, 12.329], [2.104, -0.312, 21.853], [9.12, 7.461, 19.503], [3.853, 7.701, 23.621], [0.206, -0.269, 18.292], [7.35, 2.453, 23.608], [3.746, -0.428, 18.454], [3.756, 6.372, 19.663], [9.105, 1.159, 23.238], [2.104, 7.662, 21.666], [3.851, 2.456, 23.606], [0.356, 9.074, 22.149], [9.071, 8.753, 17.842], [5.401, 3.55, 17.909], [8.932, 0.477, 19.129], [3.255, 4.358, 14.602], [7.291, 8.844, 19.98], [7.356, 3.826, 22.139], [0.354, 5.26, 23.666], [7.35, 3.499, 19.964], [3.855, 0.017, 23.666], [5.602, 2.416, 21.652], [5.602, 7.663, 21.666], [0.19, 6.307, 19.516], [0.317, 1.838, 18.218], [0.355, 0.016, 23.668], [0.357, 2.454, 23.606], [7.483, 6.304, 19.558], [2.105, 6.407, 23.245], [6.388, 1.168, 18.452], [7.36, 5.26, 23.669], [9.104, -0.317, 21.858], [5.607, -0.312, 21.855], [0.394, 3.493, 19.993], [4.0, 1.215, 19.581], [5.579, 8.873, 17.955], [0.312, 8.865, 19.945], [9.106, 4.938, 21.851], [9.103, 7.659, 21.664], [3.854, 5.261, 23.665], [5.508, 2.509, 19.607], [7.353, 9.073, 22.151], [5.605, 1.164, 23.236], [8.746, 3.376, 17.871], [2.132, 2.305, 19.459], [7.39, 7.815, 15.252], [8.937, 5.845, 17.13], [2.105, 1.164, 23.235], [4.147, 0.303, 16.57], [2.103, 4.94, 21.85], [2.253, 8.652, 17.981], [3.988, 8.851, 20.051], [7.368, -0.532, 18.219], [7.355, 0.015, 23.671], [9.106, 6.406, 23.245], [0.355, 7.701, 23.621], [5.606, 6.409, 23.247], [1.94, 0.322, 19.084], [7.35, 7.7, 23.622], [9.978, 4.894, 13.569], [2.243, 0.648, 14.978], [0.334, 4.242, 17.374], [6.963, 4.259, 16.011], [6.201, 9.776, 13.508], [1.64, 7.732, 16.007], [2.0, 6.052, 17.751], [8.071, 5.802, 14.951], [3.806, 3.712, 20.0], [4.529, 0.492, 12.039], [1.625, 5.678, 14.617], [10.129, 7.345, 14.168], [3.949, 5.268, 16.088], [5.378, 8.908, 15.422], [6.497, 3.49, 13.135], [3.796, 2.492, 14.902], [5.84, 2.142, 16.131], [8.96, 9.49, 15.07], [8.418, 7.498, 11.74], [0.476, -0.576, 16.29], [6.954, 6.023, 12.851]]}, "notes_on_the_results": {"known_limit": "Where our DFT code holds a lanthanide's 4f shell in the core, it uses pslibrary's PAW files with an added f projector. That projector was set by agreement with VASP, so a repeat in VASP isn't wholly independent. "}, "run_times": ["melt and quench of 2 cells with the learned potential PET-MAD, 64 runs (164 atoms): 2,916 to 4,838 s each on 4 vCPUs (AMD EPYC, Intel Xeon).", "r²SCAN relaxation in our DFT code, 128 runs (164 atoms): 154 to 1,115 s each on 16 vCPUs (AMD EPYC, Intel Xeon).", "HSE06 single point in our DFT code, 4 runs (164 atoms): 474 to 1,267 s each on 16 vCPUs (AMD EPYC, Intel Xeon)."]}